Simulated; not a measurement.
{"formula": "KErSnCl6", "space_group": "P312", "property": "effective masses", "method": {"name": "r²SCAN+rVV10 without spin–orbit coupling or phonons, as the bare bands' conductivity masses, averaged over each edge's carriers at 300 K", "program": "Our DFT code and BoltzTraP2 26.3.1"}, "notes": ["A carrier's mass is the harmonic mean over directions.", "The distance to the next band is the least at one k-point, among the states within 0.1 eV of the edge.", "A density-of-states mass gives the effective density of states at 300 K, and can lie under the conductivity mass where a band isn't parabolic.", "Spin–orbit coupling on its heavy atoms can change the masses markedly.", "Real 4f levels, which are left out, can lie within the gap, and then take the place of a band edge.", "Coordinates of k are in the reciprocal axes of the conventional cell.", "The remaining notes are on the crystal's structure and ground state.", "Er is calculated as trivalent, with its 4f electrons held in the core, so their moment and levels are left out. Its PAW file is pslibrary's, regenerated with an added f projector that was set by agreement with VASP.", "The gap in r²SCAN+rVV10 is usually too narrow, but the 4f levels that are left out, above all Pr's and Tb's, can really lie inside a wide gap, and make the real one narrower still.", "With spin–orbit coupling a gap in r²SCAN+rVV10 is usually too narrow, so it needn't be nearer the real one than the gap without.", "The ground state's values with spin–orbit coupling are our DFT code's without it, plus the changes that VASP finds in r²SCAN, since our DFT code can't add it with our PAW files that hold 4f electrons in the core."], "caution": "Some of these results are doubtful; see the notes after them.", "structure": {"cell": {"a": 7.134, "c": 6.335}, "sites": [["K", "1a", 0, 0, 0], ["Er", "1d", "1/3", "2/3", 0.5], ["Sn", "1f", "2/3", "1/3", 0.5], ["Cl", "6l", 0.0232, 0.3762, 0.2648]], "relaxed_in": "r²SCAN+rVV10", "starting_structure": "a calculated one from the Alexandria database"}, "values": {"electron_mass_mₑ": 2.7, "electron_masses_by_direction_mₑ": {"in the ab plane": 2.4, "along c": 3.5}, "electron_density_of_states_mass_mₑ": 2.4, "effective_density_of_conduction_states_at_300_K_per_cm3": 9.5e+19, "conduction_bottom_at": "A", "distance_to_the_next_conduction_band_eV": 0.36, "hole_mass_mₑ": 5.6, "hole_masses_by_direction_mₑ": {"in the ab plane": 6.4, "along c": 4.5}, "hole_density_of_states_mass_mₑ": 7.1, "effective_density_of_valence_states_at_300_K_per_cm3": 4.8e+20, "valence_top_at": "near k = (0.67, −0.33, 0.23)", "distance_to_the_next_valence_band_eV": 1.37}, "ground_state": {"method": "r²SCAN+rVV10", "program": "our DFT code", "energy_above_hull_meV_per_atom": 38, "magnetic_order_without_4f_moments": "none"}, "notes_on_the_results": {"notes": ["The remaining notes are on the crystal's structure and ground state.", "The ground state's band edges weren't searched for again with spin–orbit coupling, so its gap with that may be too wide."], "on_the_method": {"known_error": "We have no test on bands as narrow as its holes', whose masses depend strongly on the functional, and whose real carriers often hop as small polarons."}}, "run_times": {"this_property": ["Our DFT code, r²SCAN+rVV10 single point with band energies, 2 runs (9 atoms, 4×4×4 k-mesh): 13 s (bands at 1 k-point) and 25 s (bands at 37 k-points) on 4 vCPUs (Intel Xeon).", "Our DFT code, r²SCAN+rVV10 single point with band energies, 3 runs (9 atoms, 4×4×4 k-mesh): from 8 s (bands at 320 k-points) to 10 s (bands at 165 k-points) on 16 vCPUs, summing to 27 s.", "BoltzTraP2, band interpolation and Boltzmann transport (9 atoms, 3 bands, 166 irreducible k-points): 3 s on 4 vCPUs (AMD EPYC).", "Together these used 9.9 vCPU-minutes."]}}